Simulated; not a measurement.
{"formula": "Li3DySb2", "space_group": "P-3m1", "property": "point defect", "of": {"defect": "Sn on Sb's site"}, "method": {"name": "HSE06 supercell at one k-point, with the atoms held where r²SCAN left them after a search in PBEsol, and corrected for its size", "program": "VASP 6.6.1, with our DFT code for the band gap and the permittivities, and pydefect 0.10.1 for the correction", "known_error": "Only two deep acceptors' levels were checked, which were 0.06 and 0.13 eV deeper than measured; those tests had no host whose gap r²SCAN closes."}, "notes": ["Charges from +1 to −1 were calculated, in a supercell of 54 atoms whose images lie 10.6 Å apart. There, at one mean-value k-point, away from Γ, VASP relaxed eight defect structures with PBEsol, and then, with r²SCAN, the best at each charge that the defect held. A relaxation stops, often at its first step in the second functional, once it is predicted to gain under 4 meV more in the first or 8 meV in the second, and that gain is counted. One that runs out of steps may have up to 50 meV left. The size correction (after Kumagai and Oba) uses a static permittivity of 24 to 28 by axis, from our DFT code's perturbation theory with r²SCAN. That functional gives this crystal next to no gap, so the permittivity is a rough one, from a coarse k-mesh that avoids the points of high symmetry.", "Only the nearest neighbours are listed, so longer bonds may be left out.", "The remaining notes are on the crystal's structure and ground state.", "Dy is calculated as trivalent, with its 4f electrons held in the core, so their moment and levels are left out. Its PAW file is pslibrary's, regenerated with an added f projector that was set by agreement with VASP.", "The ground state's values with spin–orbit coupling are our DFT code's without it, plus the changes that VASP finds in r²SCAN, since our DFT code can't add it with our PAW files that hold 4f electrons in the core."], "caution": "Some of these results are doubtful; see the notes after them.", "values": {"host_band_gap_eV": 0.12, "stable_charges": [0, -1], "further_charges_may_be_stable": true, "transition_levels": [{"charges": "0/-1", "above_valence_band_eV": null, "below_conduction_band_eV": null}]}, "structure": {"cell": {"a": 4.527, "c": 7.172}, "sites": [["Li", "1a", 0, 0, 0], ["Li", "2d", "1/3", "2/3", 0.1475], ["Dy", "1b", 0, 0, 0.5], ["Sb", "2d", "1/3", "2/3", 0.7479]], "relaxed_in": "r²SCAN", "starting_structure": "a calculated one from the Materials Project"}, "ground_state": {"method": "r²SCAN", "program": "our DFT code", "energy_above_hull_meV_per_atom": 0, "magnetic_order_without_4f_moments": "none"}, "notes_on_the_results": {"notes": ["VASP then ran HSE06 on two of the defect's structures and on the perfect cell, with the atoms held. Those are the states that were stable in r²SCAN or might become so, and the hybrid hasn't tested any other charge. The valence-band top is the perfect cell's highest level, moved by r²SCAN's step from its k-point to the true top, and the gap of 0.1 eV is HSE06's by our DFT code. Spin–orbit coupling is left out, and may narrow that gap by up to a few tenths of an eV. The 4f electrons of Dy are held in the core, so any band edge, level or trapping that they would bring is left out.", "As the Fermi level rises through the gap, the defect's charge goes from 0 to −1. (0/−1) isn't settled: at a charge of 0, not every starting structure settled in the search for a distortion that traps its hole. It isn't known whether the defect can turn positive.", "Counting from the valence-band top, the study from r²SCAN's energies, in the same gap, has (0/−1) not settled.", "At a charge of −1, it has 7 Li at 2.71 to 3.16 Å and 3 Dy at 3.09 Å, where Sb had 7 Li at 2.72 to 3.18 Å and 3 Dy at 3.16 Å.", "These further numbers aren't settled. By HSE06's own states, at 0 and −1, (0/−1) lies 0.02 eV inside the valence band. The energy of so spread a hole depends on the cell. At its one k-point, the perfect crystal's highest filled level lies 0.37 eV below the valence-band top, and the hole gains up to 0.11 eV by exchange with itself.", "In r²SCAN the crystal's bands meet or nearly do, so its step to the valence-band top is rough.", "The remaining notes are on the crystal's structure and ground state.", "The ground state's bands, in r²SCAN, touch or overlap only slightly, and that functional can close a real gap."]}, "run_times": {"this_property": ["Our DFT code, r²SCAN single point, 2 runs (6 atoms): 6 s (100 k-points) and 8 s (384 k-points) on 4 vCPUs (AMD EPYC).", "Our DFT code, HSE06 single point with band energies (6 atoms, 144 k-points, bands at 1 k-point): 38 s on 16 vCPUs (AMD EPYC).", "Our DFT code, r²SCAN single point with band energies (6 atoms, 196 k-points, bands at 4 k-points): 7 s on 4 vCPUs (AMD EPYC).", "Our DFT code, r²SCAN DFPT permittivity and Born charges with their ground state (6 atoms, 75 k-points): 1.8 min on 4 vCPUs (AMD EPYC).", "Our DFT code, r²SCAN DFPT Γ-point phonons with their ground state (6 atoms, 75 k-points): 4.2 min on 4 vCPUs (AMD EPYC).", "pydefect, finite-size charge corrections, 8 runs: 2 to 3 s each on 4 vCPUs (AMD EPYC), summing to 21 s.", "Its runs, timed or not, include those on the perfect crystal, and the semilocal search for the defect's structures."]}}